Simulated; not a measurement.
{"formula": "TlTaS3", "space_group": "Pnma", "property": "an insulator's quasiparticle gap, as photoemission measures it", "method": {"name": "G₀W₀, starting from the crystal as relaxed in r²SCAN", "program": "dft", "settings": {"start": "r²SCAN"}, "as_run": ["G₀W₀ from r²SCAN, by the DFT code, on the structure that r²SCAN relaxed in the DFT code, with the screening's full dependence on frequency and without spin–orbit coupling or phonons."], "by_quantity": ["band gap, least direct gap: G₀W₀ from r²SCAN"], "in_general": "One step of many-body perturbation theory corrects a starting functional's band edges for screened exchange and correlation. Excitons, phonons and spin–orbit coupling, which usually lower absorption edges, are left out. Started from r²SCAN it averaged 0.1 eV above 24 simple solids' measured gaps, and started from HSE06 0.3, scattering by 0.2. From r²SCAN, shallow filled d levels left gaps too narrow, by 1.4 eV in CuCl and 0.5 in ZnO, probably partly because our basis is incomplete. The DFT code calculates the quasiparticle levels. Our own scripts extrapolate them in plane waves and k-points, interpolate the corrections onto the crystal's denser bands, and for heavy atoms may estimate spin–orbit coupling from its effect in r²SCAN."}, "notes": ["G₀W₀ from r²SCAN, by the DFT code, on the structure that r²SCAN relaxed in the DFT code, with the screening's full dependence on frequency and without spin–orbit coupling or phonons."], "caution": "Some of these results are doubtful; see the notes after them.", "structure": {"cell": {"a": 9.34, "b": 3.519, "c": 14.456}, "sites": [["Tl", "4c", 0.0253, 0.25, 0.1726], ["Ta", "4c", 0.3389, 0.25, 0.9305], ["S", "4c", 0.2461, 0.25, 0.7875], ["S", "4c", 0.3082, 0.25, 0.5], ["S", "4c", 0.479, 0.25, 0.0982]], "relaxed_in": "r²SCAN", "starting_structure": "a measured one from the Crystallography Open Database"}, "values": {"band_gap_by_G₀W₀_from_r²SCAN_in_eV": 1.31, "least_direct_gap_by_G₀W₀_from_r²SCAN_in_eV": 1.33, "excess_of_the_least_direct_gap_over_the_band_gap_by_G₀W₀_from_r²SCAN_in_eV": 0.02}, "notes_on_the_results": {"notes": ["Band gap by G₀W₀: 1.31 eV, indirect, from Γ to a point near k = (0.27, 0, 0). At their nearest, the two edges' k-points lie 0.18 Å⁻¹ apart. The least direct gap is 1.33 eV, at a point near k = (0.17, 0, 0). Here k is in the reciprocal axes of the conventional cell.", "In r²SCAN, G₀W₀'s two edge states lie 0.73 eV apart. With bare exact exchange in place of r²SCAN's exchange and correlation they would lie 6.4 eV apart, so screening takes back 5.1 eV. The quasiparticles' weights Z are 0.75 at the top and 0.75 at the bottom.", "Convergence: 24 k-points, with the screening and the empty bands cut off at 100 eV, give an unconverged 1.25 eV. Extrapolating the mesh, from 12 and 24 points, changes that by +0.02 eV. Extrapolating the basis, by runs with harder PAW files and cutoffs of up to 260 eV on a coarser mesh, and by a remainder that is fitted to higher cutoffs in small cells, changes it by +0.05 eV. An edge lies between the mesh's points, where the correction is interpolated. The numerical error is about ±0.06 eV, mostly from the basis.", "Spin–orbit coupling changes r²SCAN's gap by under 0.02 eV."], "on_the_method": {"caveats": ["An edge lies between the mesh's points, where the correction is interpolated. The numerical error is about ±0.06 eV, mostly from the basis."], "uncertainty_of_the_calculation": {"band gap": "0.06 eV"}}}, "run_times": {"this_calculation": ["G₀W₀@r²SCAN quasiparticle energies with their ground state, 3 runs (20 atoms): from 54 s (12 k-points, 1,167 bands, 100 eV screening cutoff) to 74 s (3 k-points, 2,419 bands, 165 eV screening cutoff) on 16 vCPUs, summing to 3.2 min.", "G₀W₀@r²SCAN quasiparticle energies with their ground state, 2 runs (20 atoms, 3 k-points): 30 s (1,167 bands, 100 eV screening cutoff) and 48 s (1,293 bands, 105 eV screening cutoff) on 4 vCPUs (AMD EPYC).", "G₀W₀@r²SCAN quasiparticle energies with their ground state (20 atoms, 3 k-points, 4,655 bands, 260 eV screening cutoff): 91 s on 60 vCPUs (AMD EPYC).", "r²SCAN single point with band energies, 2 runs (20 atoms, 60 k-points): 10 s (bands at 3 k-points) and 12 s (bands at 9 k-points) on 4 vCPUs (AMD EPYC).", "r²SCAN+SOC single point with band energies (20 atoms, 32 k-points, with a search for the band edges over many further k-points): 55 s on 16 vCPUs (AMD EPYC).", "Together these used 2.7 vCPU-hours."]}}